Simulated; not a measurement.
{"film": "amorphous InGaZnO₄ of low density (5.24 g/cm³)", "defect": "one added H", "series": "Added H atoms in amorphous InGaZnO₄ of low density (5.24 g/cm³), from site to site", "method": "Plane-wave PAW DFT in our DFT code, at the one k-point (¼, ¼, ¼) and at the film's own fixed lattice. r²SCAN found the structures, with the middle of a smooth cutoff at 330 eV in the searches and then at 540 eV. HSE06, DD-PBE0 and HISS are single points at those structures, at 510 eV. DD-PBE0 has 1/ε∞ = 0.307 of exact exchange, by the film's calculated ε∞, and HISS is a double range-separated hybrid. An even number of electrons was relaxed without spin, and then tested for a lower magnetic state in r²SCAN, but in the hybrids only at saddles with a narrow gap. \"HSE06, relaxed\" is no single point, but has each structure converged again in HSE06. At each charge DFT relaxed starting structures about the site, and for a full shell that stayed there a learned potential proposed more. The lowest form at the site was taken, which needn't be the lowest in the cell. Where hops were searched, it then settled, step by step, into any lower minimum that it reaches with its electrons kept, either over less than 0.2 eV or, if that minimum is no hop away, by a way no higher than its lowest hop. Values are for the settled form unless they say otherwise. H was searched throughout one sphere, of radius 3.5 Å about an O, so its forms lie at different places. At +1 it's a hydroxyl. At −1 it was searched as H⁻ on metal, and separately as a hydroxyl beside two electrons that metals trap within 4.2 Å of the H, and a level takes the lower of those in each method unless it says otherwise. That second search mostly began by drawing two metals together as the O between them made way. It had no learned potential, hops or settling, so how fast its form arises is unknown, and charge 0 wasn't started from it. A hop moves an O or H by over 1.5 Å to another site, or changes what an H is bonded to. It keeps any trapped electrons at every minimum and saddle on its way, and in r²SCAN has a barrier back of at least 0.15 eV. Its barrier is r²SCAN's highest saddle over the start, with no zero-point energy or correction for images. Where it has several, those within 0.1 eV of that one were tested too, and some lower ones, as where its prefactor is large. Its rate adds the waiting time over any of them that lengthens the wait by a quarter or more in some method. An untested one may still be the slowest. A rate is along that one way, and counts no time in any minimum but the start. A hop's end may fall further. A single hop may be undone, so these aren't the activation energies of diffusion. Climbing-image nudged elastic bands (NEBs) ran towards the likeliest neighbouring minima. A saddle was sought at each hump, and any that converged was relaxed down both sides, until saddles, or NEBs with no hump, joined the two ends, or a few rounds had run. The lowest hops found are given, with each sort of end in turn. Rates are from harmonic transition-state theory with quantum modes and no thermal expansion, times Skodje and Truhlar's tunnelling factor for a parabolic barrier. A prefactor is one saddle's rate divided by exp(−barrier/kT), so it includes the zero-point energy, which the barrier leaves out. Every method's rate has r²SCAN's prefactor, in which any other mode within 15 cm⁻¹ of zero counts as 15. The modes are the whole cell's, at the lower cutoff. Structures and charges are r²SCAN's. In, Ga and Zn count as bonded to O within 2.65, 2.35 and 2.5 Å, and to H within 2.45, 2.2 and 2.25. A bond to O is broken or made if it passes that by 0.15 Å on both sides. Coordinates are in Å from the O, the vacant site, the H or the middle of two H.", "film's_making": "The film is modelled by 8 cubic, periodic and stoichiometric cells of 168 atoms, with no surface and no hydrogen of their own. A learned potential cooled each from a melt, at 10 K/ps from 1,900 to 700 K, in a swollen box that it then released, which left it less dense, with wider voids. r²SCAN relaxed the cells to zero pressure, though a cube keeps a shear stress of about 1 GPa, and aged them: it put a vacancy (neutral, and +2) or a proton at each O, or a hydride beside each metal atom, relaxed, undid that and relaxed again, and kept any form that was over 0.04 eV lower with no O–O or metal–metal bond. A wider search can still find lower ones. A sputtered or ALD film isn't made so, and its structure may differ.", "known_errors": "At 34 sites r²SCAN's search was repeated with twice the effort and another seed. Of their 50 lowest barriers, 37 stayed within 0.05 eV. The rest moved by a median of 24%, and three several-fold, mostly as the defect began in another form. At the full cutoff and with opposite finite differences, 12 hops' r²SCAN prefactors moved by 0.08 of a decade (root mean square; 20%), but the harmonic approximation itself wasn't tested. Converged again in cells eight times as large, in r²SCAN at the lower cutoff, 61 barriers moved by 0.10 eV (root mean square; 12% of their mean), and most where the defect rearranges the film widely. Nine more had saddles whose filled level lay over r²SCAN's conduction edge or within 0.3 eV of it, and at least four of those ionised. Even with their electrons kept at the defect, the nine fell by 25% on average (17% in HSE06 at those structures), and two by over 75%. At the same structures, 31 r²SCAN barriers differed in VASP by 0.05 eV (root mean square; 6%). Against the RPA at the same structures, 36 barriers of defects with H were on average 12% lower in r²SCAN, and 7 to 8% in HSE06 and DD-PBE0, while HISS's scattered by 12%. For 24 of bare vacancies, the root mean square difference was 5% in HSE06 and DD-PBE0, 10% in r²SCAN and 14% in HISS. ", "lab_check": "We found no measurement of single hops in a film, or of H⁻'s, so only H⁺'s long-range diffusion was tested. For H⁺ in crystalline In₂O₃, HSE06's diffusivity at 450 °C was 6 times the measured one, within our bar of 30 times, but its activation energy was 44% (0.21 eV) too high, which misses our bar of 25%. In amorphous InGaZnO₄, HSE06's diffusivity (a geometric mean of eight cells) was off from four measured ones by a factor of 12 (from the logarithms' root mean square), within the bar of 30, being about 12 times too low at 100 °C and 19 times too high at 400. Its activation energy was 54% (0.44 eV) over the slope through those four, which misses the bar of 25%, and the other methods' were 46 to 68% over. The search was widened after the first comparison, in which HSE06 had a factor of 14 and 61%. The four are from one study, by way of a later paper's figure, of films rich in H whose ratio we took to be 1:1:1, and don't lie on one line: deuterium's slope up to 200 °C is 0.89 eV, and H's from 300 °C is 1.29. In crystalline ZnO, where we set no bar as measured slopes disagree, HSE06's diffusivity at 300 °C was about 85 times two measured ones, which traps may lower. Models of films' anneals and transistors' drift that were built on like calculations have missed their tests against measurements.", "cell": {"atoms": "In24 Ga24 Zn24 O96", "side_Å": 13.34, "film's_density_g/cm³": 5.24}, "site": "cell 8, site 78, an O that was chosen at random, apart from its cell's others", "charges": [{"charge": "+1", "start": {"hydrogen_is": "a hydroxyl", "hydrogen": [{"nearest_O_Å": 0.982, "next_O_Å": 1.84, "between_those_O_Å": 2.74, "nearest_O's_metals": "Zn at 2.04 Å (4 O), Zn at 2.13 Å (5 O), In at 2.26 Å (5 O)", "Bader_charge_e": 0.6}]}, "search": "31 relaxations at neighbouring places, 77 NEBs and 81 saddles, after pooling with another search in this cell", "hops": [{"hop": "the proton moves to another O", "saddles_on_the_way": 4, "H_moves_Å": [4.12], "film's_change": {"furthest_move": "Zn by 2.54 Å", "move_over_0.5_Å": "5 Zn, 10 O and 1 In", "bonds_broken": "1 In–O and 8 Zn–O", "bonds_made": "3 In–O and 5 Zn–O"}, "saddle": {"its_unstable_mode_moves_most": "H", "hydrogen": [{"nearest_O_Å": 1.199, "next_O_Å": 1.26, "between_those_O_Å": 2.42, "nearest_O's_metals": "Ga at 1.85 Å (4 O), Zn at 1.96 Å (4 O)", "Bader_charge_e": 0.62}], "atoms_within_3.5_Å_of_the_moving_H_xyz": "H 0.00 0.00 0.00; O -0.02 0.56 1.06; O -0.26 -0.82 -0.92; Zn -1.10 -1.70 0.68; Zn -1.83 1.32 1.14; O -2.61 -0.42 0.27; Zn -2.08 -0.49 -1.64; Zn 1.38 -1.77 -1.50; Ga 1.26 0.33 2.39; O 1.93 -2.58 0.22; O 2.56 -0.26 -1.99; O 0.33 2.02 -2.65; In 3.33 0.81 -0.25; O 2.98 0.13 1.73; O 2.31 2.57 -0.27", "imaginary_wavenumber_cm⁻¹": 928}, "end": {"hydrogen_is": "a hydroxyl", "hydrogen": [{"nearest_O_Å": 0.972, "next_O_Å": 2.41, "between_those_O_Å": 3.18, "nearest_O's_metals": "Ga at 1.95 Å (4 O), Zn at 2.11 Å (4 O), Zn at 2.19 Å (4 O)", "Bader_charge_e": 0.59}]}, "end_over_the_start_eV": {"r²SCAN": 0.52, "HSE06": 0.57, "DD-PBE0": 0.58, "HISS": 0.6, "HSE06, relaxed": 0.57}, "barrier_eV": {"r²SCAN": 0.91, "HSE06": 0.95, "DD-PBE0": 1.0, "HISS": 1.09, "HSE06, relaxed": 0.95}, "barrier's_range_across_methods": {"eV": 0.18, "percent_of_their_mean": 18}, "repeats": [{"method": "Exact exchange with RPA correlation in our DFT code, on r²SCAN's orbitals, with a screening cutoff of 200 eV and at the same k-point and structures. The program warns of so coarse a mesh, but in one InGaZnO₄ cell a 2×2×2 one moved a level and two barriers by under 0.01 eV (about 1% of a barrier).", "barrier_eV": 1.01}], "zero-point_change_eV": -0.12, "other_saddles_that_slow_it": [{"over_r²SCAN's_highest_eV": {"r²SCAN": -0.07, "HSE06": -0.03, "DD-PBE0": -0.07, "HISS": -0.14}, "imaginary_wavenumber_cm⁻¹": 38, "zero-point_change_eV": -0.01, "prefactor_THz": {"100 °C": 14.0, "250 °C": 14.0, "400 °C": 15.0}}], "rates": {"100 °C": {"prefactor_THz": 110.0, "log10_of_the_rate_per_second": {"r²SCAN": 1.4, "HSE06": 0.5, "DD-PBE0": 0.2, "HISS": -0.7, "HSE06, relaxed": 0.6}, "range_in_decades": 2.1, "H's_rate_over_D's": 3.1}, "250 °C": {"prefactor_THz": 29.0, "log10_of_the_rate_per_second": {"r²SCAN": 4.5, "HSE06": 4.0, "DD-PBE0": 3.6, "HISS": 2.9, "HSE06, relaxed": 4.0}, "range_in_decades": 1.6, "H's_rate_over_D's": 2.4}, "400 °C": {"prefactor_THz": 15.0, "log10_of_the_rate_per_second": {"r²SCAN": 6.2, "HSE06": 5.8, "DD-PBE0": 5.5, "HISS": 5.0, "HSE06, relaxed": 5.9}, "range_in_decades": 1.2, "H's_rate_over_D's": 2.1}}, "notes": ["Its rates, and H's over D's (in r²SCAN), count the other saddle given too, while the barrier and the prefactor beside them are those of r²SCAN's highest alone. A height over it is from single points at both saddles, as the search left them, with spin tested only at a narrow gap. Relaxed HSE06 takes HSE06's."]}, {"hop": "the proton moves to another O", "saddles_on_the_way": 3, "H_moves_Å": [3.54], "film's_change": {"furthest_move": "Zn by 2.51 Å", "move_over_0.5_Å": "3 Zn and 4 O", "bonds_broken": "5 Zn–O", "bonds_made": "5 Zn–O"}, "saddle": {"its_unstable_mode_moves_most": "H", "hydrogen": [{"nearest_O_Å": 1.146, "next_O_Å": 1.31, "between_those_O_Å": 2.45, "nearest_O's_metals": "Zn at 2.04 Å (4 O), Zn at 2.04 Å (4 O), In at 2.21 Å (5 O)", "Bader_charge_e": 0.6}], "atoms_within_3.5_Å_of_the_moving_H_xyz": "H 0.00 0.00 0.00; O -0.95 0.35 -0.54; O 1.13 -0.46 0.48; Zn 1.45 -0.07 -1.48; Zn -1.38 0.97 1.36; O 0.48 -1.70 -1.99; In -1.61 -1.51 -1.53; O -1.14 -2.48 0.28; In 0.93 -2.60 0.00; Zn 1.48 -0.72 2.41; O -0.43 2.62 1.69; Zn -2.57 1.35 -1.25; O 2.20 1.72 -1.62; O -2.01 -0.44 2.51; Ga -1.47 -2.18 2.04", "imaginary_wavenumber_cm⁻¹": 556}, "end": {"hydrogen_is": "a hydroxyl", "hydrogen": [{"nearest_O_Å": 0.974, "next_O_Å": 1.9, "between_those_O_Å": 2.74, "nearest_O's_metals": "Zn at 2.05 Å (4 O), Zn at 2.16 Å (5 O), In at 2.27 Å (5 O)", "Bader_charge_e": 0.56}]}, "end_over_the_start_eV": {"r²SCAN": 0.66, "HSE06": 0.7, "DD-PBE0": 0.69, "HISS": 0.68, "HSE06, relaxed": 0.68}, "barrier_eV": {"r²SCAN": 0.98, "HSE06": 0.99, "DD-PBE0": 0.98, "HISS": 0.99, "HSE06, relaxed": 0.97}, "barrier's_range_across_methods": {"eV": 0.02, "percent_of_their_mean": 2}, "zero-point_change_eV": -0.08, "other_saddles_that_slow_it": [{"over_r²SCAN's_highest_eV": {"r²SCAN": -0.14, "HSE06": -0.07, "DD-PBE0": -0.05, "HISS": -0.04}, "imaginary_wavenumber_cm⁻¹": 38, "zero-point_change_eV": -0.01, "prefactor_THz": {"100 °C": 14.0, "250 °C": 14.0, "400 °C": 15.0}}], "rates": {"100 °C": {"prefactor_THz": 130.0, "log10_of_the_rate_per_second": {"r²SCAN": 0.8, "HSE06": 0.4, "DD-PBE0": 0.4, "HISS": 0.2, "HSE06, relaxed": 0.7}, "range_in_decades": 0.6, "H's_rate_over_D's": 3.4}, "250 °C": {"prefactor_THz": 51.0, "log10_of_the_rate_per_second": {"r²SCAN": 4.2, "HSE06": 3.9, "DD-PBE0": 3.9, "HISS": 3.8, "HSE06, relaxed": 4.1}, "range_in_decades": 0.4, "H's_rate_over_D's": 2.3}, "400 °C": {"prefactor_THz": 31.0, "log10_of_the_rate_per_second": {"r²SCAN": 6.1, "HSE06": 5.8, "DD-PBE0": 5.9, "HISS": 5.8, "HSE06, relaxed": 6.0}, "range_in_decades": 0.3, "H's_rate_over_D's": 1.9}}, "notes": ["Its rates, and H's over D's (in r²SCAN), count the other saddle given too, while the barrier and the prefactor beside them are those of r²SCAN's highest alone. A height over it is from single points at both saddles, as the search left them, with spin tested only at a narrow gap. Relaxed HSE06 takes HSE06's."]}, {"hop": "the proton moves to another O", "saddles_on_the_way": 3, "H_moves_Å": [2.54], "film's_change": {"furthest_move": "Zn by 2.52 Å", "move_over_0.5_Å": "4 Zn and 6 O", "bonds_broken": "6 Zn–O", "bonds_made": "1 In–O and 5 Zn–O"}, "saddle": {"its_unstable_mode_moves_most": "H", "hydrogen": [{"nearest_O_Å": 1.191, "next_O_Å": 1.27, "between_those_O_Å": 2.45, "nearest_O's_metals": "Ga at 1.91 Å (4 O), Ga at 1.93 Å (4 O), Zn at 2.20 Å (4 O)", "Bader_charge_e": 0.62}], "atoms_within_3.5_Å_of_the_moving_H_xyz": "H 0.00 0.00 0.00; O 0.16 1.08 -0.48; O -0.30 -1.19 0.33; Zn -2.26 -0.53 -0.05; Ga -0.85 1.03 -2.13; Zn 1.70 -1.88 0.01; Zn -0.67 -1.16 2.32; Zn 1.87 0.67 -1.80; O 2.70 -0.25 -0.38; Ga 0.85 2.65 0.37; O 0.10 0.57 2.84; O 0.42 -0.05 -2.93; O -2.52 0.82 -1.40; O -2.42 -0.19 1.81; In -1.04 -3.28 -0.44", "imaginary_wavenumber_cm⁻¹": 792}, "end": {"hydrogen_is": "a hydroxyl", "hydrogen": [{"nearest_O_Å": 0.979, "next_O_Å": 2.25, "between_those_O_Å": 3.1, "nearest_O's_metals": "Ga at 1.97 Å (4 O), Ga at 2.02 Å (4 O), Zn at 2.27 Å (4 O)", "Bader_charge_e": 0.61}]}, "end_over_the_start_eV": {"r²SCAN": 0.85, "HSE06": 0.91, "DD-PBE0": 0.9, "HISS": 0.88, "HSE06, relaxed": 0.9}, "barrier_eV": {"r²SCAN": 1.03, "HSE06": 1.06, "DD-PBE0": 1.03, "HISS": 0.98, "HSE06, relaxed": 1.06}, "barrier's_range_across_methods": {"eV": 0.07, "percent_of_their_mean": 7}, "zero-point_change_eV": -0.07, "other_saddles_that_slow_it": [{"over_r²SCAN's_highest_eV": {"r²SCAN": -0.18, "HSE06": -0.13, "DD-PBE0": -0.1, "HISS": -0.04}, "imaginary_wavenumber_cm⁻¹": 38, "zero-point_change_eV": -0.01, "prefactor_THz": {"100 °C": 14.0, "250 °C": 14.0, "400 °C": 15.0}}], "rates": {"100 °C": {"prefactor_THz": 130.0, "log10_of_the_rate_per_second": {"r²SCAN": 0.3, "HSE06": -0.2, "DD-PBE0": 0.0, "HISS": 0.2, "HSE06, relaxed": -0.2}, "range_in_decades": 0.5, "H's_rate_over_D's": 3.9}, "250 °C": {"prefactor_THz": 55.0, "log10_of_the_rate_per_second": {"r²SCAN": 3.8, "HSE06": 3.5, "DD-PBE0": 3.6, "HISS": 3.8, "HSE06, relaxed": 3.5}, "range_in_decades": 0.4, "H's_rate_over_D's": 2.6}, "400 °C": {"prefactor_THz": 34.0, "log10_of_the_rate_per_second": {"r²SCAN": 5.8, "HSE06": 5.5, "DD-PBE0": 5.7, "HISS": 5.8, "HSE06, relaxed": 5.5}, "range_in_decades": 0.3, "H's_rate_over_D's": 2.1}}, "notes": ["Its rates, and H's over D's (in r²SCAN), count the other saddle given too, while the barrier and the prefactor beside them are those of r²SCAN's highest alone. A height over it is from single points at both saddles, as the search left them, with spin tested only at a narrow gap. Relaxed HSE06 takes HSE06's."]}]}, {"charge": "−1", "start": {"hydrogen_is": "H on metal", "hydrogen": [{"nearest_O_Å": 2.533, "its_metals": "In at 1.86 Å (5 O), In at 2.09 Å (4 O)", "Bader_charge_e": -0.45}]}, "search": "40 relaxations at neighbouring places, 25 NEBs and 27 saddles", "ionising": "It can give electrons to the conduction band, as it becomes a hydroxyl. In r²SCAN the lowest such way found has its top 0.86 eV over the start. That is only an upper bound, and has no rate, since the band lies well over its true edge at this k-point.", "hops": [{"hop": "H moves among the metals", "saddles_on_the_way": 3, "H_moves_Å": [3.51], "film's_change": {"furthest_move": "O by 1.42 Å", "move_over_0.5_Å": "8 O", "bonds_broken": "2 In–O, 1 Ga–O and 2 Zn–O", "bonds_made": "3 In–O and 3 Zn–O"}, "saddle": {"its_unstable_mode_moves_most": "H", "hydrogen": [{"nearest_O_Å": 2.41, "its_metals": "In at 1.79 Å (5 O)", "Bader_charge_e": -0.4}], "atoms_within_3.5_Å_of_the_moving_H_xyz": "H 0.00 0.00 0.00; In -1.34 -1.09 -0.47; O -0.36 -0.34 -2.36; Ga 0.38 1.34 -2.08; O -1.53 -0.27 2.02; Ga -0.26 0.83 2.72; O 0.57 2.67 -0.87; O 1.48 0.35 2.48; O -0.91 -2.79 0.77; Zn 0.89 -1.86 -2.49; Ga 1.09 3.07 0.80; O -0.17 2.59 2.13; Ga -1.16 -2.07 2.45; O 3.46 0.25 -0.14; O -3.33 -1.04 0.16", "imaginary_wavenumber_cm⁻¹": 74}, "end": {"hydrogen_is": "H on metal", "hydrogen": [{"nearest_O_Å": 2.494, "its_metals": "In at 1.84 Å (5 O), Zn at 1.99 Å (4 O)", "Bader_charge_e": -0.41}]}, "end_over_the_start_eV": {"r²SCAN": 0.25, "HSE06": 0.31, "DD-PBE0": 0.28, "HISS": 0.25, "HSE06, relaxed": 0.31}, "barrier_eV": {"r²SCAN": 0.57, "HSE06": 0.56, "DD-PBE0": 0.52, "HISS": 0.47, "HSE06, relaxed": 0.56}, "barrier's_range_across_methods": {"eV": 0.1, "percent_of_their_mean": 18}, "repeats": [{"method": "Exact exchange with RPA correlation in our DFT code, on r²SCAN's orbitals, with a screening cutoff of 200 eV and at the same k-point and structures. The program warns of so coarse a mesh, but in one InGaZnO₄ cell a 2×2×2 one moved a level and two barriers by under 0.01 eV (about 1% of a barrier).", "barrier_eV": 0.55}], "zero-point_change_eV": 0.01, "rates": {"100 °C": {"prefactor_THz": 8.1, "log10_of_the_rate_per_second": {"r²SCAN": 5.3, "HSE06": 5.4, "DD-PBE0": 5.9, "HISS": 6.6, "HSE06, relaxed": 5.4}, "range_in_decades": 1.3, "H's_rate_over_D's": 1.1}, "250 °C": {"prefactor_THz": 9.2, "log10_of_the_rate_per_second": {"r²SCAN": 7.5, "HSE06": 7.6, "DD-PBE0": 8.0, "HISS": 8.4, "HSE06, relaxed": 7.6}, "range_in_decades": 0.9, "H's_rate_over_D's": 1.1}, "400 °C": {"prefactor_THz": 9.7, "log10_of_the_rate_per_second": {"r²SCAN": 8.7, "HSE06": 8.8, "DD-PBE0": 9.1, "HISS": 9.5, "HSE06, relaxed": 8.8}, "range_in_decades": 0.7, "H's_rate_over_D's": 1.1}}}, {"hop": "H moves among the metals", "saddles_on_the_way": 3, "H_moves_Å": [3.67], "film's_change": {"furthest_move": "O by 1.03 Å", "move_over_0.5_Å": "3 O", "bonds_broken": "1 In–O and 1 Zn–O", "bonds_made": "2 In–O and 1 Zn–O"}, "saddle": {"its_unstable_mode_moves_most": "H", "hydrogen": [{"nearest_O_Å": 2.454, "its_metals": "In at 1.90 Å (5 O), Zn at 2.00 Å (4 O)", "Bader_charge_e": -0.44}], "atoms_within_3.5_Å_of_the_moving_H_xyz": "H 0.00 0.00 0.00; In 0.45 -1.48 1.11; Zn 0.08 -0.72 -1.87; O -0.57 -2.25 -0.79; O 1.23 1.47 -1.57; O -1.81 1.78 -0.07; O 2.34 -0.96 0.33; Ga 2.44 0.74 -0.35; Zn -0.67 1.94 -1.66; O -1.52 -1.68 1.89; O -1.49 0.29 -2.63; Zn -2.33 -2.36 0.30; In -1.67 0.08 2.91; O -0.82 1.99 2.61; O 2.50 2.24 0.70; O 0.59 -0.73 3.31", "imaginary_wavenumber_cm⁻¹": 169}, "end": {"hydrogen_is": "H on metal", "hydrogen": [{"nearest_O_Å": 2.445, "its_metals": "Zn at 1.57 Å (3 O), Ga at 2.15 Å (4 O), Zn at 2.20 Å (4 O)", "Bader_charge_e": -0.42}]}, "end_over_the_start_eV": {"r²SCAN": 0.3, "HSE06": 0.28, "DD-PBE0": 0.24, "HISS": 0.18, "HSE06, relaxed": 0.26}, "barrier_eV": {"r²SCAN": 0.7, "HSE06": 0.65, "DD-PBE0": 0.63, "HISS": 0.63, "HSE06, relaxed": 0.65}, "barrier's_range_across_methods": {"eV": 0.07, "percent_of_their_mean": 10}, "zero-point_change_eV": -0.02, "other_saddles_that_slow_it": [{"over_r²SCAN's_highest_eV": {"r²SCAN": -0.03, "HSE06": 0.03, "DD-PBE0": 0.03, "HISS": 0.01}, "imaginary_wavenumber_cm⁻¹": 44, "zero-point_change_eV": 0.03, "prefactor_THz": {"100 °C": 3.4, "250 °C": 4.3, "400 °C": 4.7}}], "rates": {"100 °C": {"prefactor_THz": 55.0, "log10_of_the_rate_per_second": {"r²SCAN": 3.4, "HSE06": 3.3, "DD-PBE0": 3.6, "HISS": 3.8, "HSE06, relaxed": 3.4}, "range_in_decades": 0.5, "H's_rate_over_D's": 1.0}, "250 °C": {"prefactor_THz": 54.0, "log10_of_the_rate_per_second": {"r²SCAN": 6.1, "HSE06": 6.1, "DD-PBE0": 6.2, "HISS": 6.4, "HSE06, relaxed": 6.1}, "range_in_decades": 0.3, "H's_rate_over_D's": 1.0}, "400 °C": {"prefactor_THz": 53.0, "log10_of_the_rate_per_second": {"r²SCAN": 7.6, "HSE06": 7.6, "DD-PBE0": 7.7, "HISS": 7.8, "HSE06, relaxed": 7.6}, "range_in_decades": 0.3, "H's_rate_over_D's": 1.0}}, "notes": ["Its rates, and H's over D's (in r²SCAN), count the other saddle given too, while the barrier and the prefactor beside them are those of r²SCAN's highest alone. A height over it is from single points at both saddles, as the search left them, with spin tested only at a narrow gap. Relaxed HSE06 takes HSE06's."]}]}], "note_on_the_runs": "A run of rough relaxations has up to four, with the time of all and the steps of the longest.", "run_times": ["rough r²SCAN relaxations of a search, in our DFT code, 15 runs (169 atoms): 132 to 688 s each on 8 vCPUs (AMD EPYC, Intel Xeon).", "rough r²SCAN bands, with their saddles and descents, in our DFT code, 102 runs (169 atoms): 124 to 2,667 s each on 8 vCPUs (AMD EPYC, AMD EPYC 9755, Intel Xeon).", "rough r²SCAN relaxations of a search, in our DFT code, 5 runs (169 atoms): 475 to 707 s each on 4 vCPUs (AMD EPYC, AMD EPYC 9755).", "a rough r²SCAN saddle and its descents, in our DFT code (169 atoms): 346 s on 4 vCPUs (AMD EPYC).", "r²SCAN saddle search and single point, in our DFT code, 6 runs (169 atoms): 200 to 582 s each on 8 vCPUs (AMD EPYC, AMD EPYC 9755).", "single points in HSE06, DD-PBE0, HISS, with the search for lower states, in our DFT code, 6 runs (169 atoms): 42 to 55 s each on one H100.", "HSE06 saddle search and single point, in our DFT code, 3 runs (169 atoms): 34 to 51 s each on one H100.", "r²SCAN relaxation and single point, in our DFT code, 5 runs (169 atoms): 200 to 305 s each on 8 vCPUs (AMD EPYC, AMD EPYC 9755).", "HSE06 relaxation and single point, in our DFT code, 3 runs (169 atoms): 23 to 33 s each on one H100.", "the whole cell's rough r²SCAN force constants, by finite differences, in our DFT code, 7 runs (169 atoms): 194 to 248 s each on one H100.", "single point with r²SCAN, then the RPA, in our DFT code, 2 runs (169 atoms): 327 to 328 s each on one H100.", "single points in HSE06, DD-PBE0, HISS, with the search for lower states, in our DFT code, 4 runs (169 atoms): 39 to 59 s each on one H200.", "HSE06 saddle search and single point, in our DFT code, 2 runs (169 atoms): 31 to 36 s each on one H200.", "HSE06 relaxation and single point, in our DFT code, 2 runs (169 atoms): 28 to 32 s each on one H200.", "the whole cell's rough r²SCAN force constants, by finite differences, in our DFT code, 3 runs (169 atoms): 182 to 201 s each on one H200.", "single point with r²SCAN, then the RPA, in our DFT code, 2 runs (169 atoms): 109 to 112 s each on one H200.", "single points in r²SCAN, HSE06, DD-PBE0, HISS, with the search for lower states, in our DFT code, 8 runs (169 atoms): 47 to 79 s each on one H100."]}